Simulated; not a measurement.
{"formula": "Sm3Co2Ge4", "space_group": "C2/m", "property": "magnetic moments under pressure", "method": {"name": "r²SCAN, from cells of slightly less and more volume with the shape and atoms relaxed, at 0 K", "program": "our DFT code", "known_error": "In our tests of r²SCAN on three strongly magnetic metals, the net moment's fall with pressure was within 12% of the measured one in two of them, but three times too small in YFe₂, and in 29 crystals whose d ln m/d ln V was 1 or more, another meta-GGA found no magnetic order in half, and typically differed by a factor of two in the rest; none of those tests used our PAW files with 4f in the core."}, "notes": ["The remaining notes are on the crystal's structure and ground state.", "Sm is calculated as trivalent, with its 4f electrons held in the core, so their moment and levels are left out. Its PAW file is pslibrary's, regenerated with an added f projector that was set by agreement with VASP.", "r²SCAN puts the magnetic metals Cr, Fe and Co too low in energy beside many of their compounds, so one that has been made can seem unstable, most of all where that element is among its competing phases.", "A non-collinear magnetic order, of which none was calculated, may be lower.", "r²SCAN can give a metal moments that are too large, or that the real one lacks, and can choose the wrong order."], "caution": "The crystal's structure or ground state is in some doubt; see the notes after the results.", "values": {"log_moment_slope_with_log_volume": 1.82, "hydrostatic_bulk_modulus_GPa": 91.3}, "structure": {"cell": {"a": 10.876, "b": 4.194, "c": 8.18, "beta": 107.94}, "sites": [["Sm", "2a", 0, 0, 0], ["Sm", "4i", 0.3774, 0, 0.3096], ["Co", "4i", 0.3087, 0, 0.6352], ["Ge", "4i", 0.1031, 0, 0.399], ["Ge", "4i", 0.2882, 0, 0.9203]], "relaxed_in": "r²SCAN", "starting_structure": "a calculated one from the Materials Project"}, "ground_state": {"method": "r²SCAN", "program": "our DFT code", "energy_above_hull_meV_per_atom": 27, "magnetic_order_without_4f_moments": "antiferromagnetic"}, "notes_on_the_results": {"notes": ["With 2% less and more volume (steps of 0.02 in ln V), and the shape and atoms relaxed, in the same magnetic order, the pressure changes by +1.91 and −1.74 GPa, which is a bulk modulus of 91.3 GPa. Each 1% of volume changes a by 0.39%, b by 0.27% and c by 0.35%, and the angles too.", "The integral of the spin density's size, which is 0.38 μB per atom, changes by −3.72% when squeezed and by +3.57% when stretched, so d ln m/d ln V is 1.82.", "The remaining notes are on the crystal's structure and ground state.", "In its magnetic order, a distortion shifts atoms by up to 0.01 Å, which is averaged out in the structure that is given."]}, "run_times": {"this_property": ["Our DFT code, r²SCAN relaxation in a fixed cell, 9 runs (18 atoms, 270 k-points, spin-polarised): from 60 s (2 steps) to 4.8 min (4 steps) on 16 vCPUs, summing to 20 min."]}}